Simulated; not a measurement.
{"material": "amorphous Si₈₆Mg₁₄ oxide", "family": "silicate glasses and oxynitrides", "design": {"base": "Si", "second": "Mg", "second_percent": 14, "third": null, "third_percent": 0, "fourth": null, "fourth_percent": 0, "nitrogen": 0}, "nominal_atomic_percent": {"Mg": 4.9, "O": 65.03, "Si": 30.07}, "method": "One cell of this glass, which learned potentials quenched from the melt and DFT then relaxed. One cell's values scatter about the glass's. Springs kept the hot anions from pairing. So fast a quench leaves more disorder than a real glass has, and the composition may really crystallise or unmix. VASP then calculated the cells in r²SCAN+rVV10 at one k-point, without spin. A cell counts as relaxed if no force is over 0.15 eV/Å. A learned potential proposes how the ions follow a strain or a field, and directions in which it slides are pinned. That can leave one cell's modulus a fifth too high. The moduli are Voigt's averages, an upper bound. Neighbours are counted within 1.32 times the cation's usual distance to its three nearest anions, and their means are over the cations. The mean bond length averages each kind of bond's median. The formation energy is from the elements' crystals and molecules, whose runs had their own cutoff and k-meshes, with no correction. The electrons' responses are plain r²SCAN's. The spectrum is of independent electrons on a finer mesh, with the empty bands raised by HSE06's shift. Tauc's line is fitted where α is 30,000 to 200,000 per cm, and no gap is given where it ends well below the cells' lowest transitions. The index is at 633 nm, from ε∞ in a finite field, with that spectrum's dispersion.", "check_against_measurements": {"summary": "Against measurements on dense films and bulk glasses of oxides and oxynitrides, this method's mean error, and its root-mean-square error in a change, were: density 1% low and 5% (45 cases); Young's modulus 18% low and 21% (29 cases); index 1% high and 3% (34 cases); dielectric constant κ 3% low and 37% (76 cases); Tauc gap 13% low and 23% (31 cases, and 1 with no value). Over amorphous materials of all sorts, they were 1% high and 2% for 50 bond lengths, and 1% high and 13% for 53 coordination numbers. No formation energy or thermal conductivity was compared.", "properties": {"density": {"bar": "met", "least_change_taken_as_resolved": "12%"}, "Young's modulus": {"bar": "missed, with an error in a change of 21% (23% among films), against a bar of 11% and 64% for predicting no change", "least_change_taken_as_resolved": "26%"}, "refractive index": {"bar": "missed, with an error in a change of 4.1% among films, against a bar of 3.5% and 19% for predicting no change", "least_change_taken_as_resolved": "7%"}, "dielectric constant κ": {"bar": "missed, with an error in a change of 37% (45% among films), against a bar of 15% and 90% for predicting no change", "least_change_taken_as_resolved": "45%"}, "Tauc gap": {"bar": "missed, with an error in a change of 23%, against a bar of 9% and 39% for predicting no change", "least_change_taken_as_resolved": "26%"}, "mean bond length": {"bar": "missed, with an error in a change of 2.7% among films, against a bar of 2% and 22% for predicting no change", "least_change_taken_as_resolved": "4%"}, "mean coordination number": {"bar": "missed, with an error in a change of 13% (15% among films), against a bar of 10% and 69% for predicting no change", "least_change_taken_as_resolved": "17%"}}}, "atoms_in_the_cell": {"Mg": 5, "O": 65, "Si": 30}, "density_g_per_cm3": 2.37, "youngs_modulus_gpa": 76.695, "mean_coordination": 4.057, "mean_bond_length_angstrom": 1.679, "formation_energy_ev_per_atom": -2.951, "static_dielectric_constant": 4.533, "refractive_index": 1.5, "tauc_gap_ev": 7.13, "bulk_modulus_gpa": 50.688, "shear_modulus_gpa": 30.731, "electronic_dielectric_constant": 2.224, "hse06_gap_between_levels_at_gamma_ev": 6.114, "failures": [], "structure_from_the_learned_potential": {"cubic_cell_side_angstrom": 11.218, "positions_angstrom": {"Mg": [[2.615, 4.084, 7.834], [0.572, 6.008, 5.903], [5.509, 8.491, 8.742], [3.75, 2.675, 9.979], [0.494, 2.477, 6.239]], "O": [[10.796, 5.018, 3.027], [10.641, 7.036, 7.275], [3.566, 7.511, 4.728], [8.332, 8.363, 6.382], [0.97, 7.026, 4.44], [7.963, 0.955, 8.224], [8.976, 0.845, 3.35], [9.625, 5.463, 0.67], [6.668, 0.754, 10.52], [1.451, 0.743, 5.483], [0.399, 6.964, 1.433], [8.338, 3.434, 3.29], [6.438, 4.811, 2.137], [5.824, 2.695, 3.642], [0.022, 3.946, 10.657], [2.511, 7.891, 11.196], [7.34, 9.199, 2.339], [6.365, 5.51, 8.944], [9.951, 9.35, 2.632], [4.058, 1.066, 4.825], [3.509, 0.063, 7.182], [11.09, 6.307, 9.813], [8.002, 6.133, 6.945], [5.788, 0.18, 2.966], [10.702, 2.635, 4.169], [10.207, 2.469, 1.671], [5.354, 9.125, 3.982], [4.047, 4.399, 9.171], [8.184, 10.04, 9.604], [8.94, 4.806, 9.443], [3.982, 0.88, 9.705], [0.406, 1.461, 10.873], [1.91, 2.844, 9.133], [1.617, 9.496, 4.833], [8.959, 1.988, 10.711], [7.005, 2.382, 1.306], [2.36, 8.316, 2.573], [6.817, 3.334, 10.067], [10.214, 2.362, 7.405], [10.001, 11.202, 0.9], [4.088, 7.019, 9.273], [0.861, 4.249, 5.306], [7.728, 3.414, 7.58], [8.402, 1.411, 5.787], [3.757, 1.851, 2.32], [3.652, 9.472, 9.181], [0.556, 11.137, 3.041], [1.56, 7.975, 8.749], [5.785, 10.571, 8.485], [4.934, 6.865, 2.561], [2.647, 2.59, 6.587], [8.875, 8.397, 0.36], [8.901, 7.69, 9.024], [0.759, 9.542, 0.915], [5.776, 7.835, 7.048], [6.546, 8.101, 10.265], [7.615, 10.375, 4.666], [5.032, 5.694, 0.094], [9.098, 7.023, 2.589], [1.654, 3.379, 2.876], [3.829, 4.508, 2.046], [2.452, 3.025, 0.359], [10.336, 10.793, 5.226], [6.355, 6.858, 4.773], [1.432, 5.604, 7.659]], "Si": [[1.5, 8.139, 1.23], [7.482, 4.315, 8.906], [7.163, 11.191, 9.181], [10.316, 6.14, 1.971], [3.003, 1.129, 6.055], [8.662, 2.078, 7.27], [6.553, 10.055, 3.477], [6.883, 3.35, 2.608], [1.151, 2.837, 10.501], [0.594, 6.713, 8.453], [9.505, 2.339, 3.113], [0.461, 3.922, 3.801], [2.926, 3.185, 1.933], [8.058, 8.517, 10.172], [10.19, 1.483, 0.386], [7.364, 2.125, 10.98], [8.743, 8.491, 1.969], [4.851, 1.407, 3.459], [9.017, 7.338, 7.465], [2.896, 8.1, 9.649], [10.17, 5.119, 10.423], [8.85, 0.184, 4.842], [4.158, 10.979, 8.649], [2.114, 8.059, 4.17], [4.925, 5.638, 9.699], [6.987, 7.304, 6.223], [5.056, 5.518, 1.694], [5.046, 7.544, 4.044], [0.658, 10.778, 4.638], [10.956, 10.345, 1.87]]}}, "structure_relaxed_by_dft": {"cubic_cell_side_angstrom": 11.197, "positions_angstrom": {"Mg": [[2.635, 4.098, 7.778], [0.537, 5.981, 5.905], [5.498, 8.492, 8.723], [3.748, 2.697, 9.941], [0.519, 2.467, 6.258]], "O": [[10.787, 4.984, 3.036], [10.615, 7.042, 7.27], [3.545, 7.481, 4.737], [8.29, 8.367, 6.384], [0.943, 6.997, 4.437], [7.957, 0.96, 8.217], [8.952, 0.844, 3.341], [9.603, 5.431, 0.685], [6.666, 0.738, 10.517], [1.448, 0.734, 5.487], [0.404, 6.932, 1.434], [8.338, 3.436, 3.298], [6.424, 4.817, 2.151], [5.816, 2.692, 3.65], [0.027, 3.94, 10.624], [2.508, 7.869, 11.178], [7.323, 9.158, 2.345], [6.369, 5.521, 8.933], [9.932, 9.328, 2.641], [4.043, 1.037, 4.774], [3.525, 0.054, 7.151], [11.057, 6.312, 9.804], [7.999, 6.114, 6.903], [5.79, 0.18, 2.927], [10.699, 2.611, 4.176], [10.206, 2.463, 1.67], [5.318, 9.12, 3.975], [4.047, 4.415, 9.132], [8.195, 10.021, 9.593], [8.926, 4.784, 9.426], [3.991, 0.901, 9.673], [0.403, 1.453, 10.823], [1.916, 2.852, 9.08], [1.599, 9.467, 4.838], [8.941, 2.0, 10.689], [6.987, 2.391, 1.314], [2.349, 8.297, 2.58], [6.783, 3.324, 10.051], [10.197, 2.385, 7.395], [9.971, 11.184, 0.899], [4.085, 7.027, 9.256], [0.891, 4.228, 5.317], [7.693, 3.41, 7.565], [8.382, 1.416, 5.779], [3.78, 1.849, 2.265], [3.648, 9.472, 9.167], [0.552, 11.121, 3.039], [1.556, 7.982, 8.73], [5.79, 10.549, 8.468], [4.901, 6.868, 2.549], [2.687, 2.585, 6.554], [8.866, 8.361, 0.37], [8.852, 7.653, 9.013], [0.748, 9.517, 0.912], [5.743, 7.782, 7.043], [6.519, 8.114, 10.262], [7.583, 10.357, 4.662], [5.035, 5.692, 0.09], [9.086, 6.992, 2.611], [1.671, 3.341, 2.884], [3.814, 4.507, 2.024], [2.439, 3.021, 0.34], [10.306, 10.769, 5.221], [6.34, 6.854, 4.749], [1.42, 5.602, 7.654]], "Si": [[1.494, 8.118, 1.232], [7.462, 4.308, 8.897], [7.166, 11.167, 9.172], [10.303, 6.11, 1.985], [3.011, 1.116, 6.023], [8.645, 2.086, 7.258], [6.531, 10.033, 3.464], [6.879, 3.356, 2.62], [1.151, 2.829, 10.449], [0.587, 6.717, 8.447], [9.502, 2.334, 3.113], [0.483, 3.897, 3.81], [2.922, 3.177, 1.909], [8.043, 8.499, 10.168], [10.175, 1.483, 0.378], [7.346, 2.121, 10.97], [8.729, 8.455, 1.981], [4.85, 1.401, 3.422], [8.988, 7.331, 7.45], [2.893, 8.101, 9.634], [10.149, 5.111, 10.411], [8.821, 0.184, 4.833], [4.164, 10.969, 8.626], [2.094, 8.03, 4.175], [4.922, 5.65, 9.676], [6.965, 7.282, 6.206], [5.044, 5.519, 1.689], [5.018, 7.537, 4.035], [0.648, 10.754, 4.636], [10.928, 10.326, 1.869]]}}, "run_times": ["melt and quench on the learned potential PET-MAD-S 1.6, 6 runs (100 atoms): 2,757 to 3,868 s each on 4 vCPUs (Intel Xeon).", "r²SCAN+rVV10 relaxation in VASP, 6 runs (100 atoms): 273 to 364 s each on 16 vCPUs (AMD EPYC, Intel Xeon).", "r²SCAN response to a field in VASP, 4 runs (100 atoms): 958 to 1,609 s each on 16 vCPUs (AMD EPYC, Intel Xeon).", "r²SCAN response to a field in VASP (again, by damped steps, as the Born charges had missed their sum rule), 3 runs (100 atoms): 1,329 to 2,135 s each on 16 vCPUs (AMD EPYC).", "r²SCAN+rVV10 force constants in VASP, 4 runs (100 atoms): 451 to 747 s each on 16 vCPUs (AMD EPYC, Intel Xeon).", "r²SCAN+rVV10 elastic constants in VASP, 6 runs (100 atoms): 650 to 953 s each on 16 vCPUs (AMD EPYC, Intel Xeon).", "HSE06 levels in VASP, 4 runs (100 atoms): 122 to 197 s each on 16 vCPUs (AMD EPYC, Intel Xeon).", "r²SCAN optical spectrum in VASP, 4 runs (100 atoms): 423 to 802 s each on 16 vCPUs (AMD EPYC, Intel Xeon)."]}